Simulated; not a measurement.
{"formula": "Dy2Mn3Cu9P7", "space_group": "P-6", "property": "electric field gradients and quadrupole couplings", "method": {"name": "r²SCAN", "program": "our DFT code", "known_error": "In our tests on 74 crystals, none a known magnet or with a U, 83 quadrupole couplings lay typically 10% from the measured ones, but small ones can be far off, and in four salts with nearly degenerate d orbitals Fe's Mössbauer splittings were mostly 1.6 to 3 times too large."}, "notes": ["The gradients are for atoms at rest. Vzz is the tensor's principal value of largest size. A coupling is the size of eQVzz/h, for the isotope's tabulated quadrupole moment Q (Stone, IAEA, INDC(NDS)-0833, 2021). A site's number counts its element's sites in the structure's order.", "In our tests on five metals of lanthanides with 4f in the core, each relaxed in both codes, our DFT code's and VASP's gradients at atoms other than the lanthanide and Pt differed by up to a quarter, and small ones and their asymmetries by more.", "Any hyperfine field from the 4f moments of Dy is left out.", "The remaining notes are on the crystal's structure and ground state.", "Dy is calculated as trivalent, with its 4f electrons held in the core, so their moment and levels are left out. Its PAW file is pslibrary's, regenerated with an added f projector that was set by agreement with VASP.", "r²SCAN can give a metal moments that are too large, or that the real one lacks, and can choose the wrong order."], "caution": "Some of these results are doubtful; see the notes after them.", "structure": {"cell": {"a": 9.527, "c": 3.768}, "sites": [["Dy", "1a", 0, 0, 0], ["Dy", "1d", "1/3", "2/3", 0.5], ["Mn", "3j", 0.4458, 0.2048, 0], ["Cu", "3j", 0.0966, 0.7227, 0], ["Cu", "3k", 0.0456, 0.2861, 0.5], ["Cu", "3k", 0.4997, 0.4489, 0.5], ["P", "1f", "2/3", "1/3", 0.5], ["P", "3j", 0.0835, 0.461, 0], ["P", "3k", 0.2461, 0.2048, 0.5]], "relaxed_in": "r²SCAN", "starting_structure": "a measured one from the Crystallography Open Database"}, "values": {"sites": {"Dy1": {"Vzz_1e21_V_per_m2": null}, "Dy2": {"Vzz_1e21_V_per_m2": null}, "Mn": {"Vzz_1e21_V_per_m2": -1.02, "asymmetry": 0.67, "isotope": "55Mn", "quadrupole_coupling_size_MHz": 8.1, "highest_NQR_line_MHz": 2.26}, "Cu1": {"Vzz_1e21_V_per_m2": 0.44, "asymmetry": 0.36, "Vzz_axis": "at right angles to c (towards a neighbouring P)", "isotope": "63Cu", "quadrupole_coupling_size_MHz": 2.33, "highest_NQR_line_MHz": 1.19}, "Cu2": {"Vzz_1e21_V_per_m2": 1.24, "asymmetry": 0.9, "isotope": "63Cu", "quadrupole_coupling_size_MHz": 6.61, "highest_NQR_line_MHz": 3.73}, "Cu3": {"Vzz_1e21_V_per_m2": 1.24, "asymmetry": 0.52, "Vzz_axis": "along c", "isotope": "63Cu", "quadrupole_coupling_size_MHz": 6.58, "highest_NQR_line_MHz": 3.43}, "P1": {"Vzz_1e21_V_per_m2": -0.74, "asymmetry": 0.6}, "P2": {"Vzz_1e21_V_per_m2": -3.52, "asymmetry": 0.84}, "P3": {"Vzz_1e21_V_per_m2": 2.81, "asymmetry": 0.47}}}, "ground_state": {"method": "r²SCAN", "program": "our DFT code", "energy_above_hull_meV_per_atom": 0, "magnetic_order_without_4f_moments": "antiferromagnetic", "kind_of_order_is_decided_in_this_method": false}, "notes_on_the_results": {"notes": ["In 10²¹ V/m², Vzz comes out as −6.82 (asymmetry 0.06) at Dy1 and −4.65 (asymmetry 0.11) at Dy2. That isn't given as a value, since the 4f electrons are frozen as a round shell, which leaves out their own gradient.", "By Löwdin's projections, Cu1's d orbitals hold 9.74 electrons, and dxy + dx²−y² − (dxz + dyz)/2 − dz² is 0.00, with z along the axis of Vzz; Cu2's d orbitals hold 9.74 electrons, and dxy + dx²−y² − (dxz + dyz)/2 − dz² is 0.00, with z along the axis of Vzz; Cu3's d orbitals hold 9.73 electrons, and dxy + dx²−y² − (dxz + dyz)/2 − dz² is −0.01, with z along the axis of Vzz. These counts move charge from anions to cations, so they compare only between sites with like neighbours, and to about 0.03 electron. A positive imbalance makes Vzz more positive, but uneven p orbitals, which aren't counted, often outweigh it.", "At Mn, P1, P2 and P3, a coarser mesh of k-points may change the gradient by up to a quarter, or by 0.04 × 10²¹ V/m² where it is small.", "The gradients are those of the magnetic state, whose order, uneven filling of the orbitals or slight distortion can give a site a gradient or an asymmetry that the structure's symmetry forbids. Where it makes a site's atoms differ, the largest is given. Vzz runs from −0.32 to +0.44 at Cu1, from −1.21 to +1.24 at Cu2, from +1.13 to +1.24 at Cu3, from −1.02 to −0.85 at Mn, from −3.52 to −3.36 at P2 and from +2.63 to +2.81 at P3. An NQR line leaves out the hyperfine field of that order, which would split it.", "Where the asymmetry is near 1, Vzz's sign and axis say little.", "The remaining notes are on the crystal's structure and ground state.", "The magnetic order is undecided, since the lowest states are too close to rank with confidence.", "A non-collinear magnetic order, of which none was calculated, is likely to be lower.", "In its magnetic order, a distortion shifts atoms by up to 0.03 Å, which is averaged out in the structure that is given.", "The ground state's bands, in r²SCAN, touch or overlap only slightly, and that functional can close a real gap."]}, "run_times": {"this_property": ["Our DFT code, r²SCAN single point with electric field gradients, 2 runs (42 atoms, spin-polarised): 5.3 min (96 k-points) and 13 min (160 k-points) on 16 vCPUs (AMD EPYC).", "Our DFT code, r²SCAN single point (42 atoms, 234 k-points, spin-polarised): 23 min on 16 vCPUs (AMD EPYC).", "Together these used 11 vCPU-hours."]}}